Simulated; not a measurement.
{"formula": "LaPdAgSn2", "space_group": "I-4m2", "property": "electric field gradients and quadrupole couplings", "method": {"name": "r²SCAN", "program": "our DFT code", "known_error": "In our tests on 74 crystals, 83 quadrupole couplings of various elements lay typically 10% from the measured ones, and within 25% four times in five, though small ones can be far off."}, "notes": ["The gradients are for atoms at rest. Vzz is the tensor's principal value of largest size. A coupling is the size of eQVzz/h, for the isotope's tabulated quadrupole moment Q (Stone, IAEA, INDC(NDS)-0833, 2021).", "Spin–orbit coupling is left out, which can move the gradients at and beside Sn. In our tests it moved some heavy elements' by next to nothing, and Bi's in Bi₂Se₃ by over half.", "The gradient at Pd is what is left of large parts that cancel. In our repeats of gradients over 0.3 × 10²¹ V/m² that passed our other checks, our DFT code's and VASP's sizes differed by over a quarter at 3 of 36 sites of Pd and 12 of 55 of Pt."], "caution": "Some of these results are doubtful; see the notes after them.", "structure": {"cell": {"a": 4.607, "c": 11.219}, "sites": [["La", "2a", 0, 0, 0], ["Pd", "2c", 0, 0.5, 0.25], ["Ag", "2d", 0, 0.5, 0.75], ["Sn", "4e", 0, 0, 0.3751]], "relaxed_in": "r²SCAN", "starting_structure": "a guess, made by putting other elements into a structure that a learned potential had relaxed, and scaling its cell"}, "values": {"sites": {"La": {"Vzz_1e21_V_per_m2": 1.46, "asymmetry": 0.0, "Vzz_axis": "along c", "isotope": "139La", "quadrupole_coupling_size_MHz": 7.27, "highest_NQR_line_MHz": 1.56}, "Pd": {"Vzz_1e21_V_per_m2": -0.84, "asymmetry": 0.0, "isotope": "105Pd", "quadrupole_coupling_size_MHz": 13.4, "highest_NQR_line_MHz": 4.01}, "Ag": {"Vzz_1e21_V_per_m2": -0.93, "asymmetry": 0.0}, "Sn": {"Vzz_1e21_V_per_m2": 9.77, "asymmetry": 0.22}}}, "ground_state": {"method": "r²SCAN", "program": "our DFT code", "energy_above_hull_meV_per_atom": 56, "magnetic_order": "none"}, "notes_on_the_results": {"notes": ["At Pd, Ag and Sn, a coarser mesh of k-points may change the gradient by up to a quarter, or by 0.04 × 10²¹ V/m² where it is small.", "The remaining notes are on the crystal's structure and ground state.", "The crystal lies 56 meV per atom above another structure of this formula, one from OQMD in space group P4/nmm."]}, "run_times": {"this_property": ["Our DFT code, r²SCAN single point with electric field gradients (5 atoms, 3,888 k-points): 12 s on 16 vCPUs (AMD EPYC).", "Our DFT code, r²SCAN single point with electric field gradients (5 atoms, 1,600 k-points): 47 s on 4 vCPUs (Intel Xeon).", "Together these used 6.3 vCPU-minutes."]}}